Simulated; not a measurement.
{"formula": "In5Sn2", "space_group": "C2/m", "property": "Bader charges", "method": {"name": "r²SCAN, with Bader's analysis of the density", "program": "our DFT code", "known_error": "In our tests on over 100 crystals, our DFT code's and VASP's mean charges of an element differed by 0.01 e in the median, and by about 0.3 e at most, in perchlorates, where our DFT code's match a calculation with all the electrons."}, "notes": ["A Bader charge is not an oxidation state: in a salt it's usually smaller, and in an alloy it also counts how the atoms share the space.", "Our own script averages the atoms' charges, and gives any maximum of the density on a bond between two like atoms of a non-metal or metalloid to those atoms.", "Electrons between the atoms, as in an electride, count as an atom's unless the density has a maximum there.", "The values leave out spin–orbit coupling.", "The remaining notes are on the crystal's structure and ground state.", "r²SCAN puts grey tin, the reference for Sn, about 0.1 eV per atom too far below white tin, the metal (against the real difference in Mehl et al., arXiv:2010.07168). So a metal's formation energy can be about 0.1 eV too high for each Sn atom, as our fit to measured intermetallics also finds, with a wide scatter. That changes its energy above the hull only where elemental Sn is a competing phase."], "structure": {"cell": {"a": 10.038, "b": 4.446, "c": 8.703, "beta": 103.81}, "sites": [["In", "2a", 0, 0, 0], ["In", "4i", 0.1459, 0, 0.4187], ["In", "4i", 0.2848, 0, 0.8628], ["Sn", "4i", 0.4307, 0, 0.2993]], "relaxed_in": "r²SCAN", "starting_structure": "a calculated one from the Alexandria database"}, "values": {"mean_charges_e": {"In": 0.06, "Sn": -0.16}, "mean_basin_volumes_Å3": {"In": 26.1, "Sn": 29.0}}, "ground_state": {"method": "r²SCAN", "program": "our DFT code", "energy_above_hull_meV_per_atom": 77, "magnetic_order": "none"}, "run_times": {"this_property": ["Our DFT code, r²SCAN single point with Bader charges (7 atoms, 480 k-points): 10 s on 16 vCPUs (AMD EPYC)."]}}